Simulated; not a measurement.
{"defect": "a vacancy of O", "passivant": "F", "place": "4.8 Å into the amorphous Al₂O₃ from interface 1, the Ga face, (0001), of Al₀.₂₅Ga₀.₇₅N under Al₂O₃", "stack": "Al₂O₃ on Al₀.₂₅Ga₀.₇₅N(0001)", "series": ["the passivants of one O vacancy (at O207, a vacancy of O) in a stack of Al₂O₃ on Al₀.₂₅Ga₀.₇₅N(0001), by the passivant", "F at the O vacancy of amorphous Al₂O₃ in a stack of Al₂O₃ on Al₀.₂₅Ga₀.₇₅N(0001), by its depth at interface 1, the Ga face, (0001), of Al₀.₂₅Ga₀.₇₅N under Al₂O₃", "F, at the vacancy that O207 leaves in a stack of Al₂O₃ on Al₀.₂₅Ga₀.₇₅N(0001), and in stacks of the same bonding, by the channel's share of Al"], "model": "The clean cell has 285 atoms and is 11.5 × 11.5 Å in the plane. It repeats 13 Å of Al₀.₂₅Ga₀.₇₅N and 11 Å of amorphous Al₂O₃, with no vacuum. The cell is a periodic stack of 13 Å of Al₀.₂₅Ga₀.₇₅N(0001), at GaN's r²SCAN lattice in the plane, and 11 Å of amorphous Al₂O₃, of about 3.2 g/cm³. The alloy's Al atoms lie at random, while its band edges are those of an ordered crystal. The channel's two faces have 12 N–Al, 10 Ga–O, 4 Al–O, 3 N–H and 1 Ga–H bonds. The film has just enough oxygen to close every shell. The learned potentials NEP89 and PET-MAD melted the film and cooled it over about 110 ps, with restraints that kept the faces' chosen bonds, the layers and a small dipole, and hindered its crystallising. It was chosen from several such quenches for a clean gap and a weak field in the channel, in r²SCAN, as Al₂O₃ on GaN(0001), whose elements were then changed. r²SCAN made and undid 24 defects in it, to let it settle, and relaxed its atoms and its period. A real interface has many local structures, and this is only one model. The disorder of so small a cell leaves a built-in field of about 0.6 V/nm in the film, in HSE06, which shifts its levels with depth. The Al₂O₃ has partly ordered, following the crystal, with its O in five planes, so it is no true glass, though its band edges are taken as the glass's.", "method": "Plane-wave PAW DFT in our DFT code, with waves that fade out about a cutoff of 510 eV and end at 561, the one k-point (¼, ¼, ¼) and 0.01 eV of Gaussian smearing. The meta-GGA r²SCAN and the screened hybrid HSE06 each relaxed all the atoms, at a fixed lattice. The learned potential PET-MAD, which knows no charge, relaxed 100 starts of the bare defect and 94 with the passivant, and proposed their forms. Rough neutral single points, and then the relaxed states' orbitals, suggested which charges could be stable with the Fermi level between about -0.6 and 4.8 eV on HSE06's scale below. No charge past ±4 was tried, nor past ±2 in a cell that differs from the clean one only by an O atom or an added H. r²SCAN relaxed the likeliest forms, and any that were built by rule, with the charge +2, +1 or 0 when bare and +1 or 0 with the passivant. In each charge that the bare defect or the passivated one held, it also relaxed any new form among the lowest two that another learned potential found from those forms and 32 or more distortions. For the bare and the passivated defect that search had two rounds, whose starts and forms are counted together, repeats included. The second had more and other distortions, and handed up to twice as many forms to r²SCAN. HSE06 relaxed the lowest of them, and further starts. Each charge's lowest state was then solved again with a free spin and a search for lower electronic states. A charge counts only if it stays at the defect, and its periodic images are removed by this study's own solution of Komsa and Pasquarello's model for layered dielectrics. The single points are only of the charges that HSE06 holds. So small a cell can't show a shallow level. A layer's band edges are calculated apart, in the same functional on a k-mesh, and lined up by the potential at its inner atoms. They are the bulk material's, and lack a thin layer's confinement, though a monolayer's are those of the lone sheet. A crystal's have r²SCAN's shift from spin–orbit coupling, which nothing else has, and a glass's lie in the tails of its bands. No energy has vibrations or temperature.", "known_errors": "Against 10 measured activation energies of H₂'s reaction with dangling bonds and of the H's loss, with zero-point terms, HSE06 was 0.35 eV off on average (16% of their size). That missed our marks, but beat predicting no change between like cases. The others' mean misses were: HISS 0.36 eV (17%), r²SCAN 0.39 eV (18%). At the Si and Ge of a channel, its barriers counted from H₂ in the gas were on average 0.33 eV too low (21%), and its energies to free an H atom 0.48 eV too high (18%). Some of the measured barriers count from H₂ dissolved in the oxide, which could move that first error by 0.1 eV (6%) either way. Those are all in Si, SiGe, SiC or SiO₂, and no other material's, passivant's or step's energy was checked. r²SCAN's anharmonic X–H stretches were on average 2.6% from 12 measured ones, some of them on free surfaces. That failed our check, as it did no better between like cases than predicting no change. Against 10 measured levels of dangling bonds at Si and SiC under SiO₂, HSE06 was 0.58 eV off on average (28% of the gap). That failed our check, as it did no better between like cases than predicting no change. On Si its +1/0 levels were on average 0.31 eV too low (28%), and its 0/−1 levels 0.13 eV too high (12%). On SiC those of a C adatom over a second-layer C, which may not be the measured centre, were 2.01 eV too high (62%). On the hollow site, which was tried afterwards, its +1/0 level was 0.43 eV too low (13%), and its 0/−1 level 0.92 eV too high (28%). Against 46 measured levels of main-group defects in bulk crystals, placed in the middle of such stacks' channels, HSE06 gave a value for 43, and was 0.13 eV off on average (7% of the gap). That missed our marks, but beat predicting no change between like cases. Against 24 measured levels of transition metals placed likewise, HSE06 was 0.18 eV off on average (13% of the gap). That passed our check. Against 9 measured levels in insulators, which are less surely assigned, HSE06 gave a value for 7, and was 0.54 eV off on average (8% of the insulator's calculated gap), mostly too low. That missed our marks, but beat predicting no change between like cases. Against 36 measured valence offsets at insulators, HSE06 was 0.73 eV off on average (36% of their size), mostly too low. That missed our marks, but beat predicting no change between like cases. HSE06's isotropic hyperfine couplings were a median of 22% from 9 measured ones. That missed our marks, but beat predicting no change between like cases. This stack's HSE06 barrier for holes from Al₀.₂₅Ga₀.₇₅N into amorphous Al₂O₃, at its (0001) face, is 0.77 eV (77%) under the median of 2 laboratories' measurements. This stack's HSE06 barrier for electrons from Al₀.₂₅Ga₀.₇₅N into amorphous Al₂O₃, at its (0001) face, is 0.64 eV (30%) under one laboratory's measurement. A 4×4 k-mesh moved r²SCAN's formation energies of seven defects by up to 0.03 eV (about 1%) in a stack on Si that is 12 Å wide, and a Si vacancy's by 0.18 eV (about 5%) in one of 11 Å. The search for forms had one round unless the method says two, and it can miss a lower one, above all in a glass. After one round, a harder search put some charge over 0.1 eV lower in r²SCAN in 18 of 70 random defects, by 0.55 eV on average (19% of those formation energies) and up to 1.3. After two, a third round did so in 8 of 50 others, by 0.47 eV on average (23% of those formation energies) and up to 1.0. A state with fewer than two unpaired electrons had our DFT code's light search for lower electronic states, and its standard one lowered none of 180 such states. In 139 defects, VASP's r²SCAN levels on the same structures differed by 0.02 eV on average (0.8% of the first layer's HSE06 gap). In 73 cases drawn at random, a wider search from another seed found a passivated form over 0.1 eV lower in r²SCAN for 21, by up to 3.44 eV (74% of its binding energy). In 69 cases, VASP's r²SCAN binding energy on the same structures differed by 0.03 eV on average (0.5%).", "notes": ["The lone interstitial: In HSE06's charge −1 it brings the new bonds Al173–O243, Al192–O263, Al248–F286 and Al252–F286.", "Bare: In r²SCAN charge +2 lies 2.91 eV lower, by its relaxation alone, once the defect has moved to a site nearby, which isn't counted here.", "Bare: In charge +2 the atoms ended in different forms in HSE06 and r²SCAN, so part of their difference is one of structure.", "Bare: No vacancy was annealed. An ionic glass can close up around an ionised one, so charge +2 may reach lower forms, which would raise its levels. In two bulk cells of amorphous IGZO, anneals gained 0.5 to 0.9 eV, though much of that may have been the glass's own ageing.", "Bare: The defect may have further levels in its own layer's wider gap, since a charge whose orbital lies in the bands of Al₀.₂₅Ga₀.₇₅N can't be kept on it here.", "With the passivant: Other charges were tried only in r²SCAN, which gave none that HSE06 took up. This cell can't show a shallow level.", "With the passivant: The defect may have further levels in its own layer's wider gap, since a charge whose orbital lies in the bands of Al₀.₂₅Ga₀.₇₅N can't be kept on it here."], "conventions": "Edges, levels and orbitals count from each functional's own valence edge of Al₀.₂₅Ga₀.₇₅N, where that layer comes nearest to the bare defect, though a lone interstitial inside that layer counts from the edge at its own place. A built-in field makes that edge vary with depth, which moves any energy that changes the charge. A binding energy is what it takes to remove the passivant, and a reaction energy is negative where passivation gives energy off. An energy at an edge or at mid-gap has the Fermi level there in Al₀.₂₅Ga₀.₇₅N, and each defect in its lowest held charge. Atoms keep their numbers in the clean stack, added ones follow those, and z runs across the layers. Each near atom is at its periodic image nearest the defect, so a bond may cross the cell's edge. An IAO charge is an atom's charge in our DFT code's intrinsic atomic orbitals.", "band_edges_eV": {"HSE06": {"Al₀.₂₅Ga₀.₇₅N": {"valence": 0.0, "conduction": 3.71}, "amorphous Al₂O₃": {"valence": -0.61, "conduction": 4.83}}, "HISS": {"Al₀.₂₅Ga₀.₇₅N": {"valence": 0.0, "conduction": 4.6}, "amorphous Al₂O₃": {"valence": -0.82, "conduction": 5.69}}, "TASK": {"Al₀.₂₅Ga₀.₇₅N": {"valence": 0.0, "conduction": 3.67}, "amorphous Al₂O₃": {"valence": -0.45, "conduction": 5.66}}, "r²SCAN": {"Al₀.₂₅Ga₀.₇₅N": {"valence": 0.0, "conduction": 2.89}, "amorphous Al₂O₃": {"valence": -0.33, "conduction": 4.04}}, "G₀W₀ from HSE06, in the bulk crystal, on HSE06's scale, with no like correction to the defect's levels": {"known_error": "G₀W₀'s edges aren't shown to be better than the hybrids'. It has no vertex terms or vibrations, its gap of Si is 1.41 eV, or 26% over the 1.12 measured at room temperature, and a start from r²SCAN made seven crystals' gaps 6 to 15% narrower.", "Al₀.₂₅Ga₀.₇₅N": {"valence": -0.83, "conduction": 3.65}}}, "binding_energy_eV": {"against a free F atom": {"with both in charge +1": {"HSE06": 6.59, "HISS": 6.86, "r²SCAN": 6.85}, "at the valence edge": {"HSE06": 4.21, "HISS": 3.93, "r²SCAN": 5.57}, "at mid-gap": {"HSE06": 6.07, "HISS": 6.22, "r²SCAN": 6.85}, "at the conduction edge": {"HSE06": 5.39, "HISS": 5.38, "r²SCAN": 6.0}}, "against interstitial F, as found at one place 5.2 Å into the amorphous Al₂O₃": {"at the valence edge, where HSE06 gives that the charge −1": {"HSE06": 2.46}, "at mid-gap, where HSE06 gives that the charge −1": {"HSE06": 2.46, "r²SCAN": 2.8}, "at the conduction edge, where HSE06 gives that the charge −1": {"HSE06": -0.08, "r²SCAN": 0.5}}}, "reaction_energy_at_mid-gap_eV": {"exchanging atoms with F₂ molecules": {"HSE06": -5.3, "HISS": -5.58, "r²SCAN": -5.99}, "from HF, giving off 1/2 H₂": {"HSE06": -2.39, "HISS": -2.54, "r²SCAN": -3.18}}, "effect on the gap of Al₀.₂₅Ga₀.₇₅N": {"bare, it has a deep level in the gap; with the passivant, it has the charge +1 across the gap, as a fixed charge or an ionised donor": ["HSE06", "HISS", "r²SCAN"]}, "lowest_held_charges_as_the_Fermi_level_rises_through_that_gap": {"bare": {"HSE06": ["+2", "+1", "0"], "HISS": ["+2", "+1", "0"], "TASK": ["+2", "+1", "0"], "r²SCAN": ["+2", "+1", "0"]}, "passivated": {"HSE06": ["+1"], "HISS": ["+1"], "r²SCAN": ["+1"]}}, "charge_transition_levels_eV": {"bare": {"+2/+1": {"HSE06": 2.38, "HISS": 2.93, "TASK": 1.71, "r²SCAN": 1.28}, "+1/0": {"HSE06": 2.51, "HISS": 3.12, "TASK": 2.29, "r²SCAN": 2.05}}, "passivated": "No deep level was found."}, "agreement_of_the_functionals": {"spread_of_the_binding_energy_at_mid-gap": "0.78 eV, or 13% of HSE06's binding energy", "all_give_the_reaction_with_the_elements_one_sign": true, "all_give_one_effect_on_the_gap": true}, "bare_at_mid-gap_in_HSE06": [{"charge": "+2", "net_spin_moment_mu_B": 0, "atoms": [{"atom": "Al174", "bonds_angstrom": {"O169": 1.755, "O206": 1.806, "O217": 1.845, "O181": 1.847, "O238": 2.041}, "iao_charge": 1.33, "iao_charge_in_the_clean_stack": 1.33}, {"atom": "Al218", "bonds_angstrom": {"O278": 1.69, "O274": 1.716, "O175": 1.72}, "bond_angles_degrees": [111.8, 117.0, 127.4], "iao_charge": 1.46, "iao_charge_in_the_clean_stack": 1.36}, {"atom": "Al178", "bonds_angstrom": {"O197": 1.758, "O170": 1.777, "O281": 1.83, "O263": 1.856}, "bond_angles_degrees": [86.7, 96.1, 104.3, 110.7, 129.1, 132.4], "iao_charge": 1.36, "iao_charge_in_the_clean_stack": 1.37}, {"atom": "Al173", "bonds_angstrom": {"O265": 1.763, "O201": 1.813, "O172": 1.824, "O221": 1.845, "O243": 2.276}, "iao_charge": 1.32, "iao_charge_in_the_clean_stack": 1.31}, {"atom": "O263", "bonds_angstrom": {"Al252": 1.839, "Al178": 1.856, "Al248": 1.929}, "bond_angles_degrees": [86.5, 122.9, 144.1], "iao_charge": -0.87, "iao_charge_in_the_clean_stack": -0.89}, {"atom": "O181", "bonds_angstrom": {"Al196": 1.822, "Al174": 1.847, "Al252": 1.948}, "bond_angles_degrees": [109.0, 122.0, 128.9], "iao_charge": -0.87, "iao_charge_in_the_clean_stack": -0.89}, {"atom": "Al209", "bonds_angstrom": {"O217": 1.712, "O234": 1.792, "O233": 1.8, "O239": 1.805}, "bond_angles_degrees": [86.1, 98.9, 101.3, 115.0, 123.3, 134.8], "iao_charge": 1.35, "iao_charge_in_the_clean_stack": 1.32}, {"atom": "Al196", "bonds_angstrom": {"O152": 1.808, "O181": 1.822, "O153": 1.838, "O163": 1.854}, "bond_angles_degrees": [96.7, 97.8, 98.2, 107.4, 115.7, 135.3], "iao_charge": 1.35, "iao_charge_in_the_clean_stack": 1.34}], "distances_across_the_defect_angstrom": {"Al218–Al178": 4.01, "Al174–Al218": 5.05, "Al174–Al178": 6.08}, "new_bonds_angstrom": {"Al173–O243": 2.28, "Al174–O181": 1.85, "Al174–O238": 2.04, "Al178–O263": 1.86, "O180–Al283": 2.07, "O217–Al224": 1.87, "Al283–O284": 2.25}, "broken_bonds_angstrom": {"Al173–O263": 3.47, "O181–Al209": 2.53, "Al196–O234": 2.81, "Al224–O245": 2.97, "Al226–O260": 2.62}, "largest_move_of_a_host_atom_angstrom": {"within 5 Å": 1.92, "beyond": 0.73}, "included_correction_for_periodic_images_eV": 0.43}], "passivated_in_HSE06": [{"charge": "+1", "net_spin_moment_mu_B": 0, "atoms": [{"atom": "F286", "bonds_angstrom": {"Al218": 1.749, "Al174": 1.781}, "bond_angles_degrees": [153.5], "iao_charge": -0.48}, {"atom": "Al196", "bonds_angstrom": {"O181": 1.757, "O153": 1.811, "O152": 1.82, "O163": 1.842}, "bond_angles_degrees": [97.5, 104.2, 107.1, 113.7, 113.9, 119.4], "iao_charge": 1.36, "iao_charge_in_the_clean_stack": 1.34}, {"atom": "O234", "bonds_angstrom": {"Al276": 1.731, "Al209": 1.791, "Al189": 1.826}, "bond_angles_degrees": [87.0, 126.4, 146.6], "iao_charge": -0.91, "iao_charge_in_the_clean_stack": -0.89}, {"atom": "Al209", "bonds_angstrom": {"O239": 1.786, "O234": 1.791, "O181": 1.847, "O233": 1.881, "O261": 1.91}, "iao_charge": 1.32, "iao_charge_in_the_clean_stack": 1.32}, {"atom": "O217", "bonds_angstrom": {"Al174": 1.728, "Al178": 1.772}, "bond_angles_degrees": [119.7], "iao_charge": -0.93, "iao_charge_in_the_clean_stack": -0.96}], "new_bonds_angstrom": {"Al174–F286": 1.78, "Al178–O217": 1.77, "Al209–O261": 1.91, "Al218–F286": 1.75}, "broken_bonds_angstrom": {"Al196–O234": 2.65, "Al209–O217": 3.21}, "largest_move_of_a_host_atom_angstrom": {"within 5 Å": 1.1, "beyond": 0.66}, "included_correction_for_periodic_images_eV": 0.12, "near_atoms_angstrom": {"F286": [0.0, 0.0, 0.0], "Al218": [1.3, 1.16, -0.17], "Al174": [-0.79, -1.56, -0.33], "O217": [-2.29, -0.76, 0.0], "O175": [2.45, 0.02, 0.53], "Al178": [-2.35, 1.01, 0.03], "O278": [1.31, 1.35, -1.86], "O215": [0.71, 0.75, 2.49], "O281": [-1.5, 1.71, 1.5], "O206": [-0.59, -1.79, -2.06], "O169": [0.05, -2.87, 0.51], "O274": [1.02, 2.72, 0.59], "Al273": [-1.09, 0.37, 2.77], "O177": [2.16, -1.2, -1.79], "Al241": [2.06, -0.4, 2.22], "O197": [-2.27, 1.63, -1.61], "O205": [-1.38, -1.45, 2.57], "Al276": [-2.17, -1.59, -2.92], "O234": [-3.33, -2.41, -1.94], "Al209": [-3.61, -3.61, -0.63], "O233": [-4.66, -2.28, 0.19], "O153": [-1.92, -3.02, -3.96], "O181": [-2.35, -4.71, -1.42], "O239": [-3.21, -4.58, 0.81], "Al189": [-5.14, -2.16, -1.96], "Al196": [-2.42, -4.57, -3.17], "O261": [-5.21, -4.0, -1.61], "O152": [-1.04, -5.61, -3.75], "O163": [-4.06, -5.03, -3.88]}}], "higher_forms_with_the_passivant": {"charge +1": {"r²SCAN": [{"eV_higher": 0.38, "net_spin_moment_mu_B": 0, "new_bonds_angstrom": {"O155–Al228": 2.18, "Al174–O177": 2.07, "Al174–F286": 1.83, "Al178–O217": 1.95, "Al178–F286": 2.12, "O181–Al213": 1.83, "Al218–F286": 1.79}, "broken_bonds_angstrom": {"O155–Al213": 2.57, "O177–Al200": 2.77, "O181–Al209": 2.9, "Al182–O239": 2.62}}, {"eV_higher": 0.49, "net_spin_moment_mu_B": 0, "new_bonds_angstrom": {"O153–Al214": 2.05, "Al174–O175": 1.92, "Al174–O177": 1.8, "Al174–F286": 1.8, "Al178–O217": 1.75, "O197–Al218": 1.78, "Al209–O261": 1.93, "O217–Al262": 2.01, "O217–Al276": 1.8, "Al218–F286": 1.76}, "broken_bonds_angstrom": {"O153–Al276": 2.64, "Al174–O217": 3.65, "O175–Al218": 3.26, "O197–Al275": 3.32, "Al209–O217": 3.37}}, {"eV_higher": 0.57, "net_spin_moment_mu_B": 0, "new_bonds_angstrom": {"Al174–F286": 1.78, "Al178–F286": 1.83, "Al218–O256": 1.88}, "broken_bonds_angstrom": {"O256–Al271": 2.72}}, {"eV_higher": 0.75, "net_spin_moment_mu_B": 0, "new_bonds_angstrom": {"Al174–F286": 1.71, "Al178–O217": 1.8, "Al209–O261": 1.93, "O217–Al262": 2.2, "Al218–O256": 1.92}, "broken_bonds_angstrom": {"Al196–O234": 2.53, "Al209–O217": 3.19, "O256–Al271": 2.76}}]}}, "charges_tried_and_not_held_with_the_passivant": {"r²SCAN": {"0": "an electron lay in the stack's own empty states, wholly or in part"}}, "run_times": ["r²SCAN relaxation in our DFT code, 38 runs (284 to 286 atoms): 55 to 692 s each on 16 vCPUs (AMD EPYC, Intel Xeon).", "search of the defect's forms with the learned potential PET-MAD, 6 runs (284 to 286 atoms): 299 to 678 s each on 16 vCPUs (AMD EPYC, Intel Xeon).", "r²SCAN single point with a search for lower states in our DFT code, 5 runs (284 to 286 atoms): 111 to 367 s each on 16 vCPUs (AMD EPYC, Intel Xeon).", "r²SCAN rough single points on the proposed forms in our DFT code, 21 runs (284 to 286 atoms): 36 to 185 s each on 16 vCPUs (AMD EPYC, AMD EPYC 9755, Intel Xeon, Intel Xeon 6975P-C).", "relaxations with a learned potential, and not DFT, 10 runs (284 to 286 atoms): 8 to 25 s each on one shared H100.", "HSE06 relaxation in our DFT code (285 atoms): 322 s on 16 vCPUs (AMD EPYC).", "HSE06 single point with a search for lower states in our DFT code, 4 runs (284 to 285 atoms): 33 to 40 s each on one H200.", "HSE06 relaxation in our DFT code, 6 runs (284 to 286 atoms): 13 to 25 s each on one H200.", "HISS single point with a search for lower states in our DFT code, 4 runs (284 to 285 atoms): 48 to 67 s each on one H200.", "TASK single point with a search for lower states in our DFT code, 4 runs (284 to 285 atoms): 141 to 294 s each on 16 vCPUs (AMD EPYC, Intel Xeon).", "r²SCAN relaxation in our DFT code, 11 runs (285 atoms): 11 to 15 s each on one H100.", "r²SCAN single point with a search for lower states in our DFT code (285 atoms): 13 s on one H100.", "HSE06 relaxation in our DFT code (285 atoms): 17 s on one H100.", "HSE06 single point with a search for lower states in our DFT code, 2 runs (285 to 286 atoms): 37 to 38 s each on one H100.", "HISS single point with a search for lower states in our DFT code (285 atoms): 59 s on one H100."]}